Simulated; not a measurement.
{"material": "amorphous Si₉₅Ti₅ oxynitride with 16% N", "family": "silicate, aluminate and oxynitride glasses", "design": {"Al": 0, "Mg": 0, "Sr": 0, "La": 0, "Y": 0, "Sc": 0, "Ta": 0, "Ti": 5, "nitrogen": 16}, "nominal_atomic_percent": {"Si": 33.31, "Ti": 1.75, "O": 54.55, "N": 10.39}, "method": "A learned potential (a NEP fitted to r²SCAN) cooled 16 melts of about 401 atoms from 4178 K at 7 K/ps in LAMMPS. Anions were kept from pairing in the melts, and any percentage of N in the name is of the anions. The densities and neighbours are the potential's, at 300 K, over the 16 that stayed amorphous. The mean coordination counts the anions around a cation, which lie within 2.1 Å of Si and 2.55 Å of Ti, or 0.1 Å more for nitrogen. The neighbours are counted in the same way. The rest are means over small cells, which the potential quenched faster. r²SCAN in the DFT code relaxed the atoms without spin, in a cell whose volume the potential had set, and HSE06 was run on the result. A gap lies between a cell's highest filled and lowest empty levels at Γ, so tail and defect states count. The formation energy is from the elements' crystals and O₂ and N₂ molecules, with no correction. The quench is many orders of magnitude faster than any real melt's, and the glass has no hydrogen or pores, so a deposited film may be denser or lighter. This composition may crystallise, unmix or lose nitrogen when it is really melted.", "check_against_measurements": {"summary": "This method's density was compared with 56 measurements on bulk silicate, aluminate and oxynitride glasses, of which 23 were new after the potential's last refit. It was 4% low on average and 11% low at worst, in the only glass with Ta, and a change between two glasses was off by 3.7% (root mean square). Only one glass had Ti, and every one with nitrogen also had Mg, Sr, Sc, Y or La. The number density is the same quantity over the known mean mass, so it has the same errors. No deposited film was compared, and nor was any gap, formation energy or coordination number.", "properties": {"density": {"bar": "met", "least_change_taken_as_resolved": "8%"}, "number density": {"bar": "met", "least_change_taken_as_resolved": "8%"}}}, "density_g_per_cm3": {"mean": 2.432, "standard_error": 0.013}, "atoms_per_nm3": {"mean": 71.877, "standard_error": 0.389}, "mean_coordination": {"mean": 4.017, "standard_error": 0.004}, "formation_energy_ev_per_atom": {"mean": -2.556, "standard_error": 0.011}, "r2scan_gap_ev": {"mean": 2.779, "standard_error": 0.093}, "hse06_gap_ev": {"mean": 3.955, "standard_error": 0.097}, "each_glass_density_g_per_cm3": [2.455, 2.365, 2.541, 2.473, 2.499, 2.45, 2.441, 2.453, 2.36, 2.377, 2.427, 2.465, 2.37, 2.378, 2.398, 2.457], "neighbours": {"Si": {"O": {"number": 3.15, "distance_angstrom": 1.63}, "N": {"number": 0.846, "distance_angstrom": 1.734}}, "Ti": {"O": {"number": 3.054, "distance_angstrom": 1.91}, "N": {"number": 1.384, "distance_angstrom": 1.978}}}, "small_cells": {"asked": 6, "relaxed": 6, "with_hse06": 6, "whose_relaxation_ended_early": 0, "with_crystalline_order": 0}, "run_times": ["a learned potential's quench at 7 K/ps in LAMMPS, 4 melts to a run, 4 runs (402 atoms): 3,594 to 3,697 s each on 4 vCPUs (AMD EPYC).", "a learned potential's quench of 6 small cells in LAMMPS (80 atoms): 150 s on 4 vCPUs (AMD EPYC).", "r²SCAN relaxation, 6 runs (77 to 80 atoms): 15 to 54 s each on 16 vCPUs (AMD EPYC).", "r²SCAN single point, 6 runs (77 to 80 atoms): 5 to 8 s each on 16 vCPUs (AMD EPYC, Intel Xeon).", "HSE06 single point, 6 runs (77 to 80 atoms): 12 to 18 s each on 16 vCPUs (AMD EPYC)."]}